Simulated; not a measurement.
{"formula": "Sr3V2O8", "space_group": "R-3m", "property": "vacancy", "of": {"defect": "V vacancy", "charge": 0}, "method": {"name": "r²SCAN supercell, relaxed in a fixed cell", "program": "dft", "known_error": "In 25 pure metals the vacancy's energy was 0.3 eV from the measured one on average and up to 1.1 eV off, and five vacancies other than O's in compounds with a gap were 0.2 to 1.1 eV too low; no alloy or metallic compound was checked, and of magnetic compounds only two oxides, whose O vacancies were 0.3 and 0.9 eV too high."}, "notes": ["It is in a supercell of 78 atoms that repeats every 10.9 Å.", "In the compound the chemical potential of V is at most its element's, and wherever it is lower, the vacancy costs less by as much.", "Only the neutral defect was calculated, though in a crystal with a gap a charged one may cost less.", "The remaining notes are on the crystal's structure and ground state.", "In our tests on thirteen oxides of pentavalent V, the gap in r²SCAN was from 13% narrower than the measured one to 30% wider, and more often wider."], "structure": {"cell": {"a": 5.609, "c": 20.12}, "sites": [["Sr", "3a", 0, 0, 0], ["Sr", "6c", 0, 0, 0.202], ["V", "6c", 0, 0, 0.4061], ["O", "6c", 0, 0, 0.3219], ["O", "18h", 0.1659, 0.8341, 0.5652]], "relaxed_in": "r²SCAN", "starting_structure": "a measured one from the Crystallography Open Database"}, "values": {"formation_energy_with_its_atom_put_in_its_element_eV": 13.26, "the_same_with_no_atom_moved_eV": 17.27, "element_as": "bcc V (space group Im-3m)", "change_of_net_moment_muB": 1.0}, "ground_state": {"method": "r²SCAN", "program": "dft", "energy_above_hull_meV_per_atom": 0, "magnetic_order": "none"}, "notes_on_the_results": {"notes": ["Relaxing moves the nearest atoms: 4 O by between 0.21 Å inwards and 0.12 Å outwards. That counts only the distance from the site, and the whole move is up to 2.04 Å. The distances that shorten by 0.4 Å or more, to under 3.6 Å, are 2 O–Sr from 2.87 to 2.45 Å, 2 O–Sr from 3.25 to 2.64 Å, 1 O–O from 2.78 to 1.34 Å, 1 O–Sr from 4.74 to 2.68 Å, 3 O–Sr from 3.25 to 2.79 Å, 1 O–Sr from 3.25 to 2.84 Å and 7 more, which may include new bonds. One further Sr atom moves by 0.7 Å.", "The crystal's gap in r²SCAN is 4.10 eV, and the vacancy leaves 1.0 electrons in it, about 0.4 eV above the valence band, and 1.0 electrons in it, about 1.2 eV above the valence band, and 5.0 electrons in it, about 1.8 eV above the valence band (from 1.6 to 2.0 eV in this cell), and 1.0 empty states in it, about 2.7 eV above the valence band.", "The vacancy is set against the supercell relaxed without it, which lies 0.08 eV under the undistorted crystal. One Sr lies 7.0 Å away, about as far as the supercell reaches, yet its bond to one O, which is 5.4 Å from the defect, goes from 3.01 to 3.21 Å. So the distortion may be that of the defect and its copies together, and a lone one's may differ. A learned potential (PET-OMat) finds the crystal itself ready to distort, as DFT does, so DFT started from the undistorted crystal. There was no general search for other minima, and one may be lower. Three further starting structures for DFT had a new bond or two between the vacancy's anions. One of those gave the lowest form. Its lead over the other forms may include the crystal's own gain. Also relaxed: the same site from the undistorted crystal, 0.05 eV higher (its largest move is O's 2.21 Å, its shortest new contact is O–O at 1.37 Å and its highest filled level lies about 2.0 eV above the valence band); the same site from a starting structure with bonded anions, 0.09 eV higher (its largest move is O's 1.59 Å, its shortest new contact is O–O at 1.33 Å and its highest filled level lies about 2.0 eV above the valence band)."]}, "run_times": {"this_property": ["The learned potential PET-OMat, relaxations of a supercell with a vacancy (77 atoms, 1 defect position): 2.1 min on 16 vCPUs (AMD EPYC).", "r²SCAN relaxation in a fixed cell, 9 runs (8 k-points): from 58 s (78 atoms, 7 steps) to 7.7 min (77 atoms, spin-polarised, 24 steps) on 16 vCPUs, summing to 26 min.", "r²SCAN single point, 13 runs: from 31 s to 2.6 min (both of those: 77 atoms, 8 k-points, spin-polarised) on 16 vCPUs (AMD EPYC), summing to 16 min.", "r²SCAN single point, 2 runs (13 atoms): 9 s (108 k-points) and 10 s (48 k-points) on 4 vCPUs.", "Together these used 12 vCPU-hours.", "Its runs, timed or not, include those on the perfect crystal, but not any shared ones behind its element's energy."]}}